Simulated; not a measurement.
{"formula": "Mg6CdZnO8", "space_group": "P4/mmm", "property": "dielectric response", "method": {"name": "r²SCAN perturbation theory, at 0 K", "program": "dft", "known_error": "In our tests against measurements, in r²SCAN, electronic permittivities of main-group and closed-shell compounds were typically 4% too high (65 crystals), and static ones under 20 were 4% off (85, mostly measured at room temperature)."}, "notes": ["The indices and the reflectance, at normal incidence, hold well below the gap and above the vibrations, and the polarisability is by Clausius and Mossotti's relation. A single permittivity is a mean over directions, and the single index and the reflectance follow from the mean electronic permittivity. The principal indices are listed lowest first, and the birefringence is their spread.", "Tensors have x along a and y in the plane of a and b, and a Born tensor is that of the atom at its site's listed position, with a row for each direction of the field. An element's sites are numbered in the structure's order.", "The listed frequencies are harmonic, at Γ and transverse, with each degenerate set given once. Stability away from Γ wasn't calculated.", "The remaining notes are on the crystal's structure and ground state.", "The gap of an oxide of Zn, Cd, In or tetravalent Sn in r²SCAN is often half the real one."], "values": {"static_permittivity": 14.3, "electronic_permittivity": 3.5, "ionic_permittivity": 10.8, "refractive_index": 1.87, "principal_refractive_indices": [1.847, 1.882, 1.882], "birefringence": 0.035, "reflectance_below_the_gap": 0.092, "electronic_polarisability_Å3_per_formula_unit": 17.3, "static_permittivity_tensor": [[14.9, 0, 0], [0, 14.9, 0], [0, 0, 13.2]], "electronic_permittivity_tensor": [[3.54, 0, 0], [0, 3.54, 0], [0, 0, 3.41]], "born_charges_e": [{"site": "Mg1", "mean": 2.03, "tensor": [[1.98, 0, 0], [0, 1.98, 0], [0, 0, 2.15]]}, {"site": "Mg2", "mean": 2.1, "tensor": [[2.02, 0, 0], [0, 2.02, 0], [0, 0, 2.25]]}, {"site": "Mg3", "mean": 2.03, "tensor": [[2.01, 0, 0], [0, 2.04, 0], [0, 0, 2.05]]}, {"site": "Cd", "mean": 2.19, "tensor": [[2.28, 0, 0], [0, 2.28, 0], [0, 0, 2.01]]}, {"site": "Zn", "mean": 2.32, "tensor": [[2.43, 0, 0], [0, 2.43, 0], [0, 0, 2.1]]}, {"site": "O1", "mean": -2.18, "tensor": [[-2.49, 0, 0], [0, -2.35, 0], [0, 0, -1.7]]}, {"site": "O2", "mean": -2.08, "tensor": [[-2.01, 0, 0], [0, -2.02, 0], [0, 0, -2.21]]}, {"site": "O3", "mean": -2.06, "tensor": [[-1.98, 0, 0], [0, -1.98, 0], [0, 0, -2.21]]}, {"site": "O4", "mean": -2.07, "tensor": [[-1.99, 0, 0], [0, -1.99, 0], [0, 0, -2.24]]}], "infrared_active_frequencies_cm-1": [121, 130, 164, 216, 255, 286, 292, 304, 326, 337, 362, 373, 384, 404, 433, 504, 566, 579, 613], "permittivity_that_each_adds": [0.44, 0.02, 0.16, 0.4, 0.59, 1.33, 2.09, 2.9, 1.97, 0.15, 0.01, 0.02, 0.25, 0.0, 0.09, 0.0, 0.22, 0.04, 0.14], "other_optical_frequencies_cm-1": [201, 264, 288, 299, 314, 332, 342, 444, 451, 459, 632], "highest_polar_longitudinal_frequency_cm-1": 708}, "structure": {"cell": {"a": 4.311, "c": 8.585}, "sites": [["Mg", "1a", 0, 0, 0], ["Mg", "1c", 0.5, 0.5, 0], ["Mg", "4i", 0, 0.5, 0.2446], ["Cd", "1b", 0, 0, 0.5], ["Zn", "1d", 0.5, 0.5, 0.5], ["O", "2e", 0, 0.5, 0.5], ["O", "2f", 0, 0.5, 0], ["O", "2g", 0, 0, 0.2336], ["O", "2h", 0.5, 0.5, 0.2478]], "relaxed_in": "r²SCAN", "starting_structure": "a calculated one from the Alexandria database"}, "ground_state": {"method": "r²SCAN", "program": "dft", "energy_above_hull_meV_per_atom": 77, "magnetic_order": "none"}, "notes_on_the_results": {"notes": ["Of the 10.8 that the ions add to the mean permittivity, 2.90 comes from the vibration at 304 cm⁻¹ (kinetic energy 59% Mg and 41% O), 2.09 from that at 292 cm⁻¹ (60% O and 39% Mg) and 1.97 from that at 326 cm⁻¹ (75% O and 25% Mg). The lowest vibration that adds 0.1 or more is at 121 cm⁻¹ (48% Cd, 25% Mg and 21% O), and adds 0.44. The polar vibrations' mean frequency, weighted by what each adds and taken over inverse squares, is 268 cm⁻¹.", "The lowest optical vibration's kinetic energy is 48% Cd, 25% Mg and 21% O, and the highest one's 80% O and 20% Mg.", "The structure's symmetry forbids piezoelectricity."]}, "run_times": {"this_property": ["r²SCAN DFPT Γ-point phonons, permittivity and Born charges with their ground state (16 atoms, 64 k-points, further k-points of its own for the field's response): 28 s on 16 vCPUs (AMD EPYC)."]}}